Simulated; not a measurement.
{"formula": "LaMgAuSn", "space_group": "F-43m", "property": "optical response and colour of a metal", "method": {"name": "r²SCAN", "program": "dft", "known_error": "In our tests on 21 metals, its reflectance near 633 nm missed the measured one by 4 percentage points in the median, but by 19 to 28 in copper, TiN and AuAl₂, and in an earlier test by 38 in VN."}, "notes": ["The spectrum is that of independent particles, without local fields or spin–orbit coupling. The free electrons' damping isn't calculated, but taken as 0.1 eV. The transitions between bands are smeared by 0.1 eV, and their lifetimes, which would smooth peaks and dips, are left out.", "A reflectance is a flat surface's at normal incidence, and the colour is that of its mirror reflection in daylight. They and ε are means over polarisations. The film is free-standing and has that mean ε, and the sunlight is AM1.5G. The sphere is far smaller than the wavelength, and a value for a range is a mean over photon energy. The dip is the lowest clear local minimum from 390 to 750 nm, and its place is only rough.", "r²SCAN puts the filled d bands of Au too high, so any transitions from them begin too low, in a true metal by some tenths of an eV. r²SCAN misplaces the f levels of La, so the transitions from or to them are unreliable.", "The lowest plasmon is taken as the first energy at which ε₁ rises through zero with an ε₂ under 2, or under 5 if that zero is sharp. The strongest peak of energy loss can lie far higher. Over 8 eV ε₁ often grazes zero, so the plasmon can be many eV wide, and another zero could have counted. Its energy hasn't been tested against measurement."], "structure": {"cell": {"a": 7.372}, "sites": [["La", "4a", 0, 0, 0], ["Mg", "4b", 0.5, 0.5, 0.5], ["Au", "4c", 0.25, 0.25, 0.25], ["Sn", "4d", 0.75, 0.75, 0.75]], "relaxed_in": "r²SCAN", "starting_structure": "a calculated one from the Alexandria database"}, "values": {"unscreened_plasma_energy_of_free_electrons_eV": 2.53, "lowest_plasmon_eV": 12.17, "interband_onset_eV": null, "reflectance_percent": {"450 nm": 53, "550 nm": 62, "633 nm": 62, "650 nm": 60}, "permittivity_at_633_nm": {"ε1": -6.7, "ε2": 22}, "dip_in_reflectance": {"wavelength_nm": 420, "reflectance_percent": 51}, "interband_ε2": {"0.5 eV": 140, "0.75 eV": 46, "1 eV": 44, "1.25 eV": 39, "1.5 eV": 20, "2 eV": 21, "3 eV": 11, "5 eV": 5.6}, "plasmonic_quality_−ε1/ε2_at_633_nm": 0.3, "colour_CIELAB": {"L*": 83, "a*": -2, "b*": 7, "C*": 7}, "sunlight_absorbed_by_an_opaque_piece_percent": 35, "daylight_through_a_10_nm_film_percent": 25, "absorption_of_a_small_sphere_in_water_um2_per_um3": {"400 to 700 nm": 19, "700 to 1350 nm": 4.9}, "mean_interband_ε2_from_800_to_2500_nm": 46}, "ground_state": {"method": "r²SCAN", "program": "dft", "energy_above_hull_meV_per_atom": 140, "magnetic_order": "none"}, "notes_on_the_results": {"notes": ["The mean ε₁ first rises through zero at 0.12 eV, but with an ε₂ of 298 that is too damped to count as a plasmon. The lowest zero that is sharp, or has little loss, is the plasmon at 12.17 eV.", "Up to 8 eV, the mean ε₂ of the transitions between bands has a local peak of 5.1 at 6.8 eV. It is already over 1 at 0.3 eV, the lowest energy that is looked at, so no onset is given. A clear window, in which it stays under 1 just above the plasmon, is looked for only where the plasmon lies under 5 eV.", "Between 0.5 and 5 eV, a small sphere of it in water absorbs with its most prominent peak at 3.90 eV, where its cross-section for each volume is 77 μm² per μm³ and ε is −2.8 + 5.4i. The sphere's plasmon needs ε₁ near −3.5 and a small ε₂."]}, "run_times": {"this_property": ["r²SCAN single point with independent-particle optics (4 atoms, 9×9×9 k-mesh, 69 bands, k·p interpolation between the k-points): 25 s on 4 vCPUs (AMD EPYC)."]}}